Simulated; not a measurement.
{"formula": "Cs2BH4", "space_group": "P2_1/m", "property": "electric field gradients and quadrupole couplings", "method": {"name": "r²SCAN+rVV10", "program": "dft", "known_error": "In our tests on 74 crystals, 83 quadrupole couplings of various elements lay typically 10% from the measured ones, and within 25% four times in five, though small ones can be far off."}, "notes": ["The gradients are for atoms at rest. Vzz is the tensor's principal value of largest size. A coupling is the size of eQVzz/h, for the isotope's tabulated quadrupole moment Q (Stone, IAEA, INDC(NDS)-0833, 2021). A site's number counts its element's sites in the structure's order.", "Our tests had no ²H."], "values": {"sites": {"Cs1": {"Vzz_1e21_V_per_m2": -4.81, "asymmetry": 0.16, "isotope": "133Cs", "quadrupole_coupling_size_MHz": 0.399, "highest_NQR_line_MHz": 0.085}, "Cs2": {"Vzz_1e21_V_per_m2": -4.94, "asymmetry": 0.25, "isotope": "133Cs", "quadrupole_coupling_size_MHz": 0.41, "highest_NQR_line_MHz": 0.087}, "B": {"Vzz_1e21_V_per_m2": 0.01}, "H1": {"Vzz_1e21_V_per_m2": 1.77, "asymmetry": 0.0, "isotope": "2H", "quadrupole_coupling_size_MHz": 0.123, "highest_NQR_line_MHz": 0.092}, "H2": {"Vzz_1e21_V_per_m2": 1.78, "asymmetry": 0.0, "isotope": "2H", "quadrupole_coupling_size_MHz": 0.123, "highest_NQR_line_MHz": 0.092}, "H3": {"Vzz_1e21_V_per_m2": 1.78, "asymmetry": 0.0, "isotope": "2H", "quadrupole_coupling_size_MHz": 0.123, "highest_NQR_line_MHz": 0.092}}}, "structure": {"cell": {"a": 8.79, "b": 5.107, "c": 9.578, "beta": 107.32}, "sites": [["Cs", "2e", 0.0057, 0.25, 0.2607], ["Cs", "2e", 0.4907, 0.25, 0.7351], ["B", "2e", 0.7527, 0.25, 0.5015], ["H", "2e", 0.7086, 0.25, 0.3673], ["H", "2e", 0.899, 0.25, 0.5457], ["H", "4f", 0.2986, 0.5535, 0.4538]], "relaxed_in": "r²SCAN+rVV10", "starting_structure": "a calculated one from the Alexandria database"}, "ground_state": {"method": "r²SCAN+rVV10", "program": "dft", "energy_above_hull_meV_per_atom": 28, "magnetic_order": "none"}, "notes_on_the_results": {"notes": ["By Löwdin's projections, B's p orbital along the axis of Vzz holds 0.92 electrons, and the two across it 0.92 each on average. These counts move charge from anions to cations, so they compare only between sites with like neighbours, and to about 0.03 electron. In our tests an imbalance of under 0.2 electron followed the gradient poorly.", "At Cs1, Cs2, H1, H2 and H3, a coarser mesh of k-points may change the gradient by up to a quarter, or by 0.04 × 10²¹ V/m² where it is small.", "At B the asymmetry comes out as 0.32, with Vzz towards a neighbouring H, and 11B's coupling and highest NQR line as 0.011 and 0.005 MHz. Only Vzz is given as a value, and it shows only that the gradient is near zero, since in a metal so small a one may be mostly the k-mesh's noise."]}, "run_times": {"this_property": ["r²SCAN+rVV10 single point with electric field gradients, 2 runs (14 atoms): 18 s (240 k-points) and 26 s (480 k-points) on 16 vCPUs (Intel Xeon).", "r²SCAN+rVV10 single point (14 atoms, 240 k-points): 22 s on 16 vCPUs (Intel Xeon).", "Together these used 18 vCPU-minutes."]}}